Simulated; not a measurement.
{"formula": "V6MoAl", "space_group": "Pm-3", "property": "relaxed structure and formation energy", "method": {"name": "r²SCAN", "program": "dft", "known_error": "On alloys and other crystals with few anions or none in our tests, it missed measured formation enthalpies by 0.05 eV per atom and volumes by 1.5% on average. Its competing phases and elements may have used any of our builds. Put on one zero, their energies agreed within 0.13 meV per atom in nine of ten, but about one magnetic run in fifty ended in another state."}, "notes": ["A learned potential took the relaxation's first steps, and DFT finished it. No distortion of lower symmetry was looked for, except any that an order of spins or orbitals brings, so the crystal may be unstable against one.", "The hull is built from a list of measured and predicted phases of these elements, in the same method. Most of those were relaxed by a learned potential and then loosely by DFT, which in a few left the potential's cell as it was.", "In our tests the cohesive energies of 22 transition metals missed by 0.4 eV per atom on average, and a compound carries its elements' errors in proportion.", "The states at the Fermi level are averaged over about 0.1 eV.", "The formation energy is relative to bcc V, bcc Mo and fcc Al."], "values": {"formation_energy_eV_per_atom": -0.094, "energy_above_hull_meV_per_atom": 87, "cohesive_energy_eV_per_atom": 4.75, "band_gap_eV": 0.0, "states_at_fermi_level_per_eV_per_atom": 0.93, "unenhanced_sommerfeld_coefficient_mJ_per_K2_per_mol_of_atoms": 2.19, "density_g_per_cm3": 6.45, "volume_Å3_per_atom": 13.79, "magnetic_order": "none", "dimensions_of_bonding": 3, "is_polar": false, "nearest_neighbours_Å": {"V–V": 2.38, "V–Mo": 2.68, "V–Al": 2.69}, "neighbours": {"V": "10 V (1 at 2.38, 1 at 2.42 and 8 at 2.94 Å), 2 Mo at 2.68 Å and 2 Al at 2.69 Å", "Mo": "12 V at 2.68 Å [icosahedron]", "Al": "12 V at 2.69 Å [icosahedron]"}, "lowest_mixture_of_other_formulas": [{"formula": "V3Al", "space_group": "Fm-3m", "share_of_atoms": 0.5, "formation_energy_eV_per_atom": -0.278, "structure_is_from": "our own calculations"}, {"formula": "V3Mo2", "space_group": "R-3m", "share_of_atoms": 0.275, "formation_energy_eV_per_atom": -0.121, "structure_is_by_analogy": true}, {"formula": "V14Mo", "space_group": "P-1", "share_of_atoms": 0.225, "formation_energy_eV_per_atom": -0.04, "structure_is_from": "our own calculations"}], "energy_above_that_mixture_meV_per_atom": 87}, "structure": {"cell": {"a": 4.796}, "sites": [["V", "6f", 0.2476, 0, 0.5], ["Mo", "1a", 0, 0, 0], ["Al", "1b", 0.5, 0.5, 0.5]], "relaxed_in": "r²SCAN", "before_relaxation": {"source": "a guess, made by putting other elements into a known structure and scaling its cell", "space_group": "Pm-3", "cell": {"a": 4.83}, "sites": [["V", "6f", 0.2427, 0, 0.5], ["Mo", "1a", 0, 0, 0], ["Al", "1b", 0.5, 0.5, 0.5]]}}, "notes_on_the_results": {"notes": ["Another structure of this formula, one from OQMD in space group Amm2, lies 39 meV per atom below the crystal. That structure has a formation energy of −0.132 eV per atom and 13.7 Å³ per atom, and is listed with 8 atoms in its primitive cell. On its own mesh of k-points, that structure's gap is zero in r²SCAN.", "No lower state came from starting with parallel or opposed spins."]}, "run_times": {"relaxation_and_ground_state": ["The learned potential PET-OMat, first guess at the structure, which DFT may not use (8 atoms): 10 s on 4 vCPUs (AMD EPYC).", "r²SCAN single point, 8 runs (8 atoms): from 11 s (5×5×5 k-mesh, spin-polarised) to 60 s (432 k-points, spin-polarised, light settings) on 4 vCPUs (Intel Xeon), summing to 3.2 min.", "r²SCAN single point, 3 runs (16 atoms, spin-polarised, light settings): from 17 s (6×6×6 k-mesh) to 27 s (216 k-points) on 16 vCPUs (Intel Xeon), summing to 64 s.", "r²SCAN relaxation (8 atoms, 432 k-points, 6 steps): 13 s on 4 vCPUs (Intel Xeon).", "r²SCAN single point with band energies (8 atoms, 432 k-points, bands at 121 k-points): 19 s on 4 vCPUs (Intel Xeon).", "Together these used 33 vCPU-minutes."]}}